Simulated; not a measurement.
{"property": "XPS core-level shifts at a defect", "host": "SiGe, ordered as zinc blende (the real alloy is random)", "formula": "SiGe", "space_group": "F-43m", "defect": "Cu on a site of Si", "symbol": "Cu_Si(-1)", "charge": -1, "series": ["Core-level shifts of the host's atoms around a guest on a site of Si in SiGe, ordered as zinc blende (the real alloy is random)"], "method": "Every value is calculated by DFT, and not measured, in the plane-wave PAW program VASP 6.6.1. The cell has 216 sites, on a lattice from r²SCAN in our DFT code, with one mean-value k-point, a cutoff of 410 eV, a finer grid for the density than usual and the PAW files Cu, Ge_GW and Si_GW. The Ge that gets a hole has Ge_d_GW instead, whose d shell is in the valence, both with the hole and without, but not in the relaxation or the table of atoms. The start is the lowest state of this charge in an earlier search of many sites, shapes and spins, in r²SCAN and HSE06. Its relaxation is in the meta-GGA r²SCAN, as a closed shell. That state's bonds, charges and core levels are used to choose at most three atoms, within 5.5 Å of the defect. On that structure, r²SCAN, the screened hybrid HSE06 and the GGA PBEsol give each one's binding energy as the difference of two total energies (ΔSCF), without and with a whole core hole. Its electron leaves the cell, the valence electrons relax, and the atoms and the other core electrons are held. The hole has no spin, and there is no spin–orbit coupling. Such an energy holds a constant of the PAW file, so only its shift is given, from a reference in the same supercell. Our own code aligns each cell with the perfect one by its far atoms' core levels, and takes out the potential of a charged defect's images, as Kumagai and Oba's point charges (Phys. Rev. B 89, 195205) in the crystal's calculated static permittivity. Bader charges are from critic2, with the smooth valence density summed in the whole density's basins, so they can differ from all-electron ones. The warm-ups start from neutral atoms' density, which in a charged cell draws a harmless warning from VASP's mixer (BRMIX).", "definitions": "A positive shift is to a higher binding energy. It's that between two peaks of one sample, with one Fermi level, in the limit of few defects. A defect that moves the Fermi level also moves all the peaks together, which isn't counted. A charged defect's own potential is counted, with no screening by free carriers or by a nearby defect of the other sign. The initial-state part is from the Kohn–Sham core level in the ground state, and the screening part is the rest, which is negative where the electrons screen the hole better than at the reference. The final state is the one that an SCF with a closed shell reached, and there are no satellites, widths or intensities. Few atoms lie beside a dilute defect, so a shift doesn't show that its peak could be seen. A small v is a vacancy.", "lab_check": "This method missed its lab check, whose mark was a mean miss of 25%. On 36 shifts of a host's atom with one or two known bonds changed, r²SCAN's mean miss was 0.63 eV, or 56% of the measured shifts' mean size (59% in HSE06 and 52% in PBEsol). Of the 34 that were measured at 0.3 eV or more, it gave 33 the right sign and 1 almost no shift, but it gave the smaller shift of Si–H in silicon the wrong sign. All are lines of O, C, Si, Ge or As, so no metal's line was checked, and none was measured at a lone defect in a bulk crystal. They are of the same bond at a surface, at an interface or in a film, where its strain, screening and charge differ. Our shift was too large in 13 of the 14 where our defect was charged (mostly O–H), and too small in 15 of the 22 where it was neutral. On 6 shifts between two forms of a guest, mostly in heavily doped or implanted samples, r²SCAN's mean miss was 2.55 eV (89%), with every sign right. Most of that miss is from two shifts in SiO₂ between forms of opposite charge, which it made about 2.5 times too large.", "known_error": "In our tests in r²SCAN, a cell about twice as large moved 35 shifts at 16 charged defects by a mean 0.02 eV (1.5% of their mean size) and at most 0.08, and 12 shifts at 6 neutral ones by a mean 0.04 eV (6%) and at most 0.15, at a deep defect in silicon. A cutoff of 600 eV with harder PAW files for the light elements moved 20 shifts by a mean 0.01 eV (0.7%). Like atoms' core levels in the perfect cells differ by up to 0.04 eV, and mostly by under 0.01, so a shift of under 0.1 eV means little. Searching 47 defects again, with three times the random moves, found a state that was over 0.1 eV lower at 5 of their 154 stable charges (3%), all in oxides.", "notes": ["In the search for starts, another spin was too close to this closed shell to tell which is lower.", "With one k-point, atoms that should be alike beside a deep defect in silicon can differ in their places and shifts, and the most shifted of them is the one given. This host's narrow gap probably gives it the same error.", "In our tests on a few gas molecules, the frozen core of this PAW file for Si made Si 2p shifts about 10% larger than all-electron ΔSCF's in PySCF with bonds to F or Cl, and about 20% with bonds to O."], "lines": [{"line": "Cu 2p", "atom": "Cu1", "which": "the defect's own Cu", "neighbours_in_r²SCAN": "4 Ge at 2.31 to 2.36 Å", "against": "the line of Cu_i(+1) in the same crystal", "no_value": {"r²SCAN": "With the core hole, the far atoms feel about half of the usual charge or less, by a rough test of ours. So unless a filled defect level is only polarised, the valence band may have given the defect much of an electron, leaving a hole spread over the cell, whose energy this cell can't give."}}, {"line": "Ge 2p", "atom": "Ge2", "which": "the Ge whose bonds the defect changes most, or one of several such, which is on or near a site of its own, 2.3 Å from the nearest part of the defect", "neighbours_in_r²SCAN": "1 Cu at 2.31 Å and 3 Si at 2.37 to 2.41 Å", "against": "the line of Ge in the perfect crystal", "note": "With the hole the lowest empty level lies only 0.15 eV in PBEsol above the highest filled one, at this k-point. So some charge may have fallen towards that hole, or another final state may lie close by, and this shift is less sure.", "agreement_between_methods": "The three methods agree on the sign. They span 0.08 eV, or 8% of their mean size.", "parts_in_r²SCAN_eV": {"initial_state": -0.9, "screening": -0.1}, "alignment_and_images_included_in_r²SCAN_eV": -0.22, "reference_sites_in_r²SCAN": [{"neighbours": "4 Si at 2.40 Å", "Bader_charge_e": -0.35}]}, {"line": "Si 2p", "atom": "Si14", "which": "of the Si at and around the defect, the one with the largest initial-state shift, which is on or near a site of its own, 3.9 Å from the nearest part of the defect", "neighbours_in_r²SCAN": "4 Ge at 2.37 to 2.41 Å", "against": "the line of Si in the perfect crystal", "note": "With the hole the lowest empty level lies only 0.16 eV in PBEsol above the highest filled one, at this k-point. So some charge may have fallen towards that hole, or another final state may lie close by, and this shift is less sure.", "shift_eV": {"r²SCAN": -0.45, "HSE06": -0.46, "PBEsol": -0.42}, "agreement_between_methods": "The three methods agree on the sign. They span 0.04 eV, or 9% of their mean size.", "parts_in_r²SCAN_eV": {"initial_state": -0.44, "screening": -0.01}, "alignment_and_images_included_in_r²SCAN_eV": -0.21, "reference_sites_in_r²SCAN": [{"neighbours": "4 Ge at 2.40 Å", "Bader_charge_e": 0.35}]}], "structure_in_r²SCAN": {"shape": "One Cu lies on a 4-fold site of Si, with 4 Ge at 2.31 to 2.36 Å.", "largest_force_eV_per_Å": 0.03, "triplet_above_the_closed_shell_at_this_structure_and_k_point_eV": 0.15, "references": {"Cu_i(+1)": "One Cu lies between the sites, with 4 Si at 2.45 to 2.46 Å and 6 Ge at 2.80 to 2.81 Å."}, "primitive_cell_Å": ["2.7734 -2.7734 0.0000", "-2.7734 0.0000 -2.7734", "2.7734 2.7734 0.0000"], "supercell_matrix": [[3, 6, 3], [3, 0, 3], [3, 0, -3]], "nearest_image_Å": 16.6}, "run_times": ["r²SCAN relaxation in VASP, with core levels and a triplet's single point, 2 runs (216 to 217 atoms): 1,870 to 2,135 s each on 16 vCPUs (AMD EPYC).", "r²SCAN relaxation of the perfect cell in VASP, with core levels (216 atoms): 697 s on 16 vCPUs (AMD EPYC).", "r²SCAN single point in VASP, and its Bader charges in critic2, 3 runs (216 to 217 atoms): 859 to 1,981 s each on 16 vCPUs (AMD EPYC).", "r²SCAN single points without a core hole and with each, in VASP, from a semilocal warm-up, 5 runs (216 to 217 atoms): 925 to 2,972 s each on 16 vCPUs (AMD EPYC, Intel Xeon).", "HSE06 single point without a core hole, in VASP, from a semilocal warm-up, 4 runs (216 atoms): 1,631 to 4,544 s each on 16 vCPUs (AMD EPYC, Intel Xeon).", "HSE06 single point with a core hole, in VASP, from a semilocal warm-up, 4 runs (216 atoms): 1,538 to 2,739 s each on 16 vCPUs (AMD EPYC, Intel Xeon).", "PBEsol single points without a core hole and with each, in VASP, from a semilocal warm-up, 4 runs (216 atoms): 280 to 1,365 s each on 16 vCPUs (AMD EPYC, Intel Xeon).", "PBEsol single point without a core hole, in VASP, from a semilocal warm-up (216 atoms): 227 s on 16 vCPUs (Intel Xeon)."]}